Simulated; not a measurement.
{"series": "A molecule parts over two of the surface's atoms (the proton's relay: none; the surface: amorphous HfO₂ with 6.7 F per nm²; the atoms to which its halves are drawn: Hf and O)", "what_changes": "the etchant", "about": "These values are gathered from the members' own records, and the series may have further members that aren't given here. A pair of members is compared in the methods that have both. The methods disagree on it if two put it in opposite orders, each by more than any stated margin, and it's otherwise too close to tell if one is within that margin. Signs are counted likewise. A percentage is null where the mean size is within the margin. Agreement between methods doesn't show that they're right.", "quantities": [{"quantity": "the adsorption energy, in eV", "methods_and_checks": ["Plane-wave PAW DFT on slabs in the DFT code, with no zero-point terms. A learned potential proposed the structures, r²SCAN+rVV10 converged them, and any other method is a single point on those. This sort of step hasn't been checked against measurements. Where 17 saddles from the same search were set against experiments, mostly for small molecules on silicon and metals, r²SCAN+rVV10's energy from the gas was off by 0.38 eV on average (70% of their mean size), and too low in 16. RPBE has no dispersion term, so can put a state that dispersion binds, as it does a large adsorbed molecule, far too high. The methods' agreement is therefore also counted without it."], "members": [{"member": "HBr", "note": "Its own record lists a doubt.", "r²SCAN+rVV10": -0.65, "HSE06-D3(BJ)": -0.67, "rev-vdW-DF2": -0.5, "RPBE": -0.08, "ωB97M-V": -0.47}, {"member": "HCl", "note": "Its own record lists a doubt.", "r²SCAN+rVV10": -0.71, "HSE06-D3(BJ)": -0.7, "rev-vdW-DF2": -0.58, "RPBE": -0.18, "ωB97M-V": -0.56}, {"member": "HF", "note": "Its own record lists a doubt.", "r²SCAN+rVV10": -1.16, "HSE06-D3(BJ)": -1.06, "rev-vdW-DF2": -0.98, "RPBE": -0.64, "ωB97M-V": -1.03}], "agreement": {"margin": 0.03, "all methods but RPBE": {"on_each_member's_sign": {"agree": 3, "disagree": 0}, "on_each_pair's_order": {"agree": 2, "disagree": 0, "too_close_to_tell": 1}}, "all methods": {"on_each_member's_sign": {"agree": 3, "disagree": 0}, "on_each_pair's_order": {"agree": 2, "disagree": 0, "too_close_to_tell": 1}}, "HSE06-D3(BJ) against r²SCAN+rVV10": {"on_each_member's_sign": {"agree": 3, "disagree": 0}, "on_each_pair's_order": {"agree": 2, "disagree": 0, "too_close_to_tell": 1}, "mean_difference": 0.03, "mean_absolute_difference_as_percent_of_the_mean_size": 5.2, "mean_absolute_difference_in_changes_between_members_as_percent_of_their_mean_size": 23.5}, "rev-vdW-DF2 against r²SCAN+rVV10": {"on_each_member's_sign": {"agree": 3, "disagree": 0}, "on_each_pair's_order": {"agree": 3, "disagree": 0}, "mean_difference": 0.153, "mean_absolute_difference_as_percent_of_the_mean_size": 18.3, "mean_absolute_difference_in_changes_between_members_as_percent_of_their_mean_size": 9.8}, "ωB97M-V against r²SCAN+rVV10": {"on_each_member's_sign": {"agree": 3, "disagree": 0}, "on_each_pair's_order": {"agree": 3, "disagree": 0}, "mean_difference": 0.153, "mean_absolute_difference_as_percent_of_the_mean_size": 18.3, "mean_absolute_difference_in_changes_between_members_as_percent_of_their_mean_size": 9.8}, "RPBE against r²SCAN+rVV10": {"on_each_member's_sign": {"agree": 3, "disagree": 0}, "on_each_pair's_order": {"agree": 3, "disagree": 0}, "mean_difference": 0.54, "mean_absolute_difference_as_percent_of_the_mean_size": 64.3, "mean_absolute_difference_in_changes_between_members_as_percent_of_their_mean_size": 9.8}}}, {"quantity": "the reaction energy, in eV", "methods_and_checks": ["Plane-wave PAW DFT on slabs in the DFT code, with no zero-point terms. A learned potential proposed the structures, r²SCAN+rVV10 converged them, and any other method is a single point on those. This sort of step hasn't been checked against measurements. Where 17 saddles from the same search were set against experiments, mostly for small molecules on silicon and metals, r²SCAN+rVV10's energy from the gas was off by 0.38 eV on average (70% of their mean size), and too low in 16. RPBE has no dispersion term, so can put a state that dispersion binds, as it does a large adsorbed molecule, far too high. The methods' agreement is therefore also counted without it."], "members": [{"member": "HBr", "note": "Its own record lists a doubt. Its path ends as Br (on 1 Hf) + H (on 1 O). It's to the lowest product found, which is at another bond or site than the path. The path's own is -1.15 eV in r²SCAN+rVV10. The lowest product found is another form of Br (on 1 Hf) + H (on 1 O). ", "r²SCAN+rVV10": -1.5, "HSE06-D3(BJ)": -1.61, "rev-vdW-DF2": -1.19, "RPBE": -0.67, "ωB97M-V": -1.49}, {"member": "HCl", "note": "Its own record lists a doubt. Its path ends as Cl (on 1 Hf) + H (on 1 O). It's to the lowest product found, which is at another bond or site than the path. The path's own is -1.09 eV in r²SCAN+rVV10. The lowest product found is another form of Cl (on 1 Hf) + H (on 1 O). ", "r²SCAN+rVV10": -1.43, "HSE06-D3(BJ)": -1.5, "rev-vdW-DF2": -1.15, "RPBE": -0.68, "ωB97M-V": -1.41}, {"member": "HF", "note": "Its own record lists a doubt. Its path ends as F (on 1 Hf) + H (on 1 O). It's to the lowest product found, which is at another bond or site than the path. The path's own is -1.23 eV in r²SCAN+rVV10. The lowest product also has Hf73–F77 parted, which its energy includes. The lowest product found is another form of F (on 1 Hf) + H (on 1 O). ", "r²SCAN+rVV10": -1.46, "HSE06-D3(BJ)": -1.37, "rev-vdW-DF2": -1.2, "RPBE": -0.87, "ωB97M-V": -1.35}], "agreement": {"margin": 0.03, "all methods but RPBE": {"on_each_member's_sign": {"agree": 3, "disagree": 0}, "on_each_pair's_order": {"agree": 1, "disagree": 1, "too_close_to_tell": 1}}, "all methods": {"on_each_member's_sign": {"agree": 3, "disagree": 0}, "on_each_pair's_order": {"agree": 0, "disagree": 2, "too_close_to_tell": 1}}, "HSE06-D3(BJ) against r²SCAN+rVV10": {"on_each_member's_sign": {"agree": 3, "disagree": 0}, "on_each_pair's_order": {"agree": 2, "disagree": 0, "too_close_to_tell": 1}, "mean_difference": -0.03, "mean_absolute_difference_as_percent_of_the_mean_size": 6.2, "mean_absolute_difference_in_changes_between_members_as_percent_of_their_mean_size": 285.7}, "rev-vdW-DF2 against r²SCAN+rVV10": {"on_each_member's_sign": {"agree": 3, "disagree": 0}, "on_each_pair's_order": {"agree": 1, "disagree": 0, "too_close_to_tell": 2}, "mean_difference": 0.283, "mean_absolute_difference_as_percent_of_the_mean_size": 19.4, "mean_absolute_difference_in_changes_between_members_as_percent_of_their_mean_size": 71.4}, "ωB97M-V against r²SCAN+rVV10": {"on_each_member's_sign": {"agree": 3, "disagree": 0}, "on_each_pair's_order": {"agree": 2, "disagree": 0, "too_close_to_tell": 1}, "mean_difference": 0.0467, "mean_absolute_difference_as_percent_of_the_mean_size": 3.2, "mean_absolute_difference_in_changes_between_members_as_percent_of_their_mean_size": 142.9}, "RPBE against r²SCAN+rVV10": {"on_each_member's_sign": {"agree": 3, "disagree": 0}, "on_each_pair's_order": {"agree": 0, "disagree": 1, "too_close_to_tell": 2}, "mean_difference": 0.723, "mean_absolute_difference_as_percent_of_the_mean_size": 49.4, "mean_absolute_difference_in_changes_between_members_as_percent_of_their_mean_size": 342.9}}}]}